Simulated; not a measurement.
{"formula": "Ir7Ga", "space_group": "Fm-3m", "property": "relaxed structure and formation energy", "method": {"name": "r²SCAN", "program": "dft", "known_error": "On alloys and other crystals with few anions or none in our tests, it missed measured formation enthalpies by 0.05 eV per atom and volumes by 1.5% on average. Its competing phases and elements may have used any of our builds. Put on one zero, their energies agreed within 0.13 meV per atom in nine of ten, but about one magnetic run in fifty ended in another state."}, "notes": ["A learned potential took the relaxation's first steps, and DFT finished it. No distortion of lower symmetry was looked for, except any that an order of spins or orbitals brings, so the crystal may be unstable against one.", "The values with spin–orbit coupling rest on a further run, with no atom moved. All the others leave it out.", "The hull is built from a list of measured and predicted phases of these elements, in the same method. Most of those were relaxed by a learned potential and then loosely by DFT, which in a few left the potential's cell as it was.", "In our tests the cohesive energies of 22 transition metals missed by 0.4 eV per atom on average, and a compound carries its elements' errors in proportion.", "The states at the Fermi level are averaged over about 0.1 eV.", "A label such as Ir1 counts that element's sites, in the structure's order.", "The formation energy is relative to fcc Ir and α-Ga.", "Our list of phases has no other structure of this formula, so none was compared."], "structure": {"cell": {"a": 7.685}, "sites": [["Ir", "4a", 0, 0, 0], ["Ir", "24d", 0, 0.25, 0.25], ["Ga", "4b", 0.5, 0.5, 0.5]], "relaxed_in": "r²SCAN", "before_relaxation": {"source": "a calculated one from the Alexandria database", "space_group": "Fm-3m", "cell": {"a": 7.745}, "sites": [["Ir", "4a", 0, 0, 0], ["Ir", "24d", 0, 0.25, 0.25], ["Ga", "4b", 0.5, 0.5, 0.5]]}}, "values": {"formation_energy_eV_per_atom": -0.09, "energy_above_hull_meV_per_atom": 20, "cohesive_energy_eV_per_atom": 6.68, "band_gap_eV": 0.0, "states_at_fermi_level_per_eV_per_atom": 0.7, "unenhanced_sommerfeld_coefficient_mJ_per_K2_per_mol_of_atoms": 1.65, "density_g_per_cm3": 20.71, "volume_Å3_per_atom": 14.18, "magnetic_order": "none", "formation_energy_with_spin_orbit_eV_per_atom": -0.097, "band_gap_with_spin_orbit_eV": 0.0, "states_at_fermi_level_with_spin_orbit_per_eV_per_atom": 0.76, "dimensions_of_bonding": 3, "is_polar": false, "nearest_neighbours_Å": {"Ir–Ga": 2.72, "Ir–Ir": 2.72}, "neighbours": {"Ir1": "12 Ir at 2.72 Å [cuboctahedron]", "Ir2": "10 Ir at 2.72 Å and 2 Ga at 2.72 Å [cuboctahedron]", "Ga": "12 Ir at 2.72 Å [cuboctahedron]"}, "lowest_mixture_of_other_formulas": [{"formula": "Ir", "share_of_atoms": 0.75}, {"formula": "IrGa", "space_group": "C2/m", "share_of_atoms": 0.25, "formation_energy_eV_per_atom": -0.441, "structure_is_by_analogy": true}], "energy_above_that_mixture_meV_per_atom": 20}, "notes_on_the_results": {"notes": ["The IrGa in the mixture lies 11 meV per atom below a measured form, which is in space group Pm-3m (COD 1523837).", "The relaxed crystal is itself among the listed phases, one from Alexandria.", "No lower state came from starting with parallel or opposed spins."]}, "run_times": {"relaxation_and_ground_state": ["The learned potential PET-MAD, first guess at the structure, which DFT may not use (8 atoms): 8 s on 4 vCPUs (AMD EPYC).", "r²SCAN single point, 11 runs (8 atoms): from 4 s (7×7×7 k-mesh, light settings) to 9 s (7×7×7 k-mesh, spin-polarised, light settings) on 4 vCPUs (AMD EPYC), summing to 76 s.", "r²SCAN single point (16 atoms, 216 k-points, spin-polarised, light settings): 16 s on 16 vCPUs (AMD EPYC).", "r²SCAN relaxation (8 atoms, 7×7×7 k-mesh, 4 steps): 8 s on 4 vCPUs (AMD EPYC).", "r²SCAN single point with band energies (8 atoms, 7×7×7 k-mesh, bands at 72 k-points): 7 s on 4 vCPUs (AMD EPYC).", "r²SCAN single point with density of states (8 atoms, 6×6×6 k-mesh, 12×12×12 k-mesh for the density of states): 10 s on 4 vCPUs (AMD EPYC).", "r²SCAN+SOC single point with density of states (8 atoms, 6×6×6 k-mesh, 12×12×12 k-mesh for the density of states): 13 s on 16 vCPUs (AMD EPYC).", "Together these used 15 vCPU-minutes."]}}